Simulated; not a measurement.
{"material": "amorphous Si₁₀Al₇Te₈₃ oxide", "nominal_atomic_percent": {"Al": 2.36, "O": 66.27, "Si": 3.37, "Te": 27.99}, "how_its_cells_were_made": "The learned potential PET-MAD-S 1.6 cooled 6 melts of about 99 atoms (starting temperature 2800 to 3100 K) at 62 to 67 K/ps, with its pressure corrected to DFT's, to 45% of their starting temperature, and then to 300 K in a few ps. VASP, in r²SCAN+rVV10 without spin, then relaxed each glass's atoms and volume at 0 K. Springs kept the hot anions from pairing. So fast a quench leaves more disorder than a real glass has, and the composition may really crystallise or unmix.", "cell": "Number 6 of 6. One cell's values scatter about the glass's.", "atoms_in_the_cell": {"Al": 2, "O": 65, "Si": 3, "Te": 28}, "structure": {"method": "A learned potential's quench, last relaxed in r²SCAN+rVV10 by our DFT code.", "cubic_cell_side_angstrom": 11.379, "positions_angstrom": {"Al": [[1.41, 3.97, 5.63], [7.18, 5.85, 0.73]], "O": [[8.87, 11.21, 6.28], [8.59, 1.99, 8.27], [0.36, 4.59, 7.02], [6.6, 1.4, 5.5], [0.41, 9.04, 7.36], [7.76, 3.44, 3.75], [0.32, 4.53, 10.67], [1.93, 8.28, 5.2], [9.78, 8.26, 2.81], [2.13, 0.49, 1.02], [4.59, 9.12, 5.65], [2.15, 3.11, 0.72], [6.58, 4.26, 8.32], [0.58, 9.96, 0.04], [10.27, 6.54, 11.36], [8.05, 7.94, 9.36], [3.21, 10.26, 10.44], [5.5, 6.24, 1.71], [10.54, 11.14, 8.78], [1.83, 7.38, 9.52], [9.67, 1.42, 4.01], [6.54, 1.01, 9.47], [0.11, 5.23, 1.94], [2.44, 3.98, 9.23], [9.3, 4.44, 8.32], [2.74, 11.08, 6.1], [6.56, 4.17, 0.55], [2.74, 5.32, 2.63], [8.37, 1.84, 1.72], [3.86, 6.48, 6.59], [8.08, 5.57, 10.37], [6.73, 11.32, 1.07], [8.31, 5.98, 2.09], [4.51, 5.83, 9.59], [4.69, 10.66, 8.34], [9.56, 3.95, 0.72], [10.02, 2.83, 6.31], [10.65, 7.33, 5.82], [4.87, 3.1, 10.01], [7.1, 7.65, 0.4], [6.75, 8.1, 3.28], [1.69, 7.3, 0.95], [4.96, 1.85, 0.93], [4.24, 1.77, 7.8], [8.31, 9.92, 10.97], [1.1, 9.29, 2.74], [3.88, 8.0, 3.25], [11.24, 2.69, 8.76], [0.48, 2.99, 4.44], [8.95, 1.0, 10.69], [4.6, 11.14, 2.94], [5.82, 8.18, 7.86], [10.95, 9.94, 5.08], [10.47, 8.59, 9.73], [5.89, 9.39, 10.23], [3.1, 3.82, 4.98], [4.77, 3.57, 2.81], [7.51, 11.04, 3.55], [5.67, 4.1, 5.41], [4.0, 7.81, 11.19], [11.19, 2.0, 1.64], [1.87, 2.34, 6.56], [0.77, 0.36, 3.66], [8.33, 8.89, 5.18], [1.34, 5.72, 5.03]], "Si": [[10.57, 3.63, 7.62], [10.71, 5.04, 0.51], [7.32, 8.71, 10.59]], "Te": [[4.48, 4.29, 8.55], [4.3, 8.97, 9.25], [8.53, 0.26, 8.93], [5.35, 8.1, 1.9], [3.15, 9.53, 4.45], [4.26, 4.93, 4.04], [5.39, 7.42, 6.23], [2.74, 6.4, 10.79], [2.28, 9.95, 0.78], [9.61, 6.82, 9.58], [8.64, 0.01, 0.91], [1.64, 1.94, 2.18], [9.57, 2.99, 2.61], [9.87, 9.09, 6.43], [7.32, 3.19, 5.54], [3.44, 1.43, 6.05], [4.71, 0.86, 9.51], [8.46, 7.17, 3.56], [1.12, 7.0, 6.42], [7.25, 10.79, 5.38], [5.94, 0.97, 2.55], [7.93, 3.69, 9.53], [1.22, 2.9, 10.15], [4.73, 3.74, 0.77], [11.06, 1.47, 5.3], [1.32, 6.56, 2.66], [10.94, 10.22, 3.18], [0.45, 9.76, 9.21]]}}, "density": {"method": "The volume that VASP's r²SCAN+rVV10 gave after the learned potential's quench.", "known_error": "It was 4% from the measured density (root mean square) in 45 oxide glasses and dense films.", "g_per_cm3": 5.35}, "thermal_conductivity": {"method": "Calculated by the harmonic theory of Allen and Feldman, in r²SCAN+rVV10 without spin, by our plane-wave PAW DFT code. That relaxed the cell's atoms again at its volume, to 0.003 eV/Å, and found its force constants by perturbation theory, at 500 eV and Γ. They were interpolated to 4×4×4 wavevectors, with the long-ranged forces of the Born charges. A mode's diffusivity sums its couplings to the others by the heat flux, and we gave that sum's delta function a Gaussian's standard deviation of 1 meV, which is four spacings of the lower half of the modes. The modes have Bose–Einstein statistics, and the structure is frozen at every temperature. Anharmonicity, the long free paths of sound waves, any electrons' heat and a film's interfaces are left out.", "known_error": "It usually reads low, and it failed its check on films. For about 55 bulk oxide glasses at room temperature, it gave a median 0.8 of the measured value, and 0.65 to 1.1 for eight in ten. About a quarter of those were measured as diffusivities, which we multiplied by our own heat capacities. For 19 oxide and nitride films the median was 0.8 too, but that range was 0.5 to 1.6, and it predicted the changes between one laboratory's films no better than assuming none. In–Zn and In–Ga–Zn oxides read 0.45 to 0.75, and no oxide of Hf or Zr could be checked. Other temperatures are nearly unchecked, and the cold values can be much lower still, as Si₃N₄'s was at 100 K.", "cautions": ["Some of these results are doubtful; see the notes after them."], "at_300_k_w_per_m_k": 0.569, "along_x_y_and_z_at_300_k_w_per_m_k": [0.587, 0.588, 0.532], "by_temperature_w_per_m_k": {"100 K": 0.327, "150 K": 0.423, "200 K": 0.489, "250 K": 0.536, "300 K": 0.569, "400 K": 0.611, "500 K": 0.634, "600 K": 0.648}, "notes_on_the_results": {"cautions": ["In this cell, some interpolated modes away from Γ are imaginary, and are left out."]}}, "dielectric_response": {"method": "Perturbation theory in r²SCAN+rVV10 by our DFT code, on a shifted 2×2×2 mesh, with the ions' part from the harmonic modes at Γ. One soft mode can dominate that part in a cell.", "known_error": "These weren't themselves checked against measurements. In 356 oxide cells both constants were a median 2% above those of a method in VASP, whose static constant erred by about 25% against measured oxides. That one was 1.6 to 1.8 times too high for five of nine films with much La or Zr, and only 0.4 to 0.6 of the four highest measured constants, those of Nb₂O₅, SrTa₂O₆, LaLuO₃ and a bismuth borate.", "electronic_dielectric_constant": 4.44, "static_dielectric_constant": 24.1, "mean_born_charges_e": {"Al": 3.25, "O": -2.21, "Si": 3.9, "Te": 4.48}}, "run_times": ["r²SCAN+rVV10 relaxation, perturbation theory with a field and Allen–Feldman sums in our DFT code (98 atoms): 639 s on 16 vCPUs (AMD EPYC)."]}